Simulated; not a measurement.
{"formula": "Mo2CrSi", "space_group": "Ama2", "property": "magnetic ordering temperature, exchange couplings and magnons", "method": {"name": "r²SCAN linear response, with a classical Monte Carlo", "program": "The DFT code and UppASD 6.0.2"}, "notes": ["The spins are turned slightly, with all the electrons free to relax, and the energy is mapped on E = −Σ J e·e over pairs of unit vectors, so a positive J favours parallel spins.", "The Curie–Weiss temperature is much rougher than an ordering temperature, and can have the wrong sign where couplings compete.", "A coupling's neighbours are the number of such pairs that an atom of its first site has, on average.", "An element's sites are numbered as they come in the structure.", "The remaining notes are on the crystal's structure and ground state.", "r²SCAN puts the magnetic metals Cr, Fe and Co too low in energy beside many of their compounds, so one that has been made can seem unstable, most of all where that element is among its competing phases.", "r²SCAN can give a metal moments that are too large, or that the real one lacks, and can choose the wrong order."], "caution": "Some of these results are doubtful; see the notes after them.", "structure": {"cell": {"a": 4.852, "b": 6.714, "c": 6.725}, "sites": [["Mo", "4a", 0, 0, 0], ["Mo", "4b", 0.25, 0.1253, 0.3736], ["Cr", "4b", 0.25, 0.3769, 0.1216], ["Si", "4b", 0.25, 0.2435, 0.7496]], "relaxed_in": "r²SCAN", "starting_structure": "a calculated one from the Open Quantum Materials Database"}, "values": {"neel_temperature_K": 289, "mean_field_temperature_K": 407, "curie_weiss_temperature_K": 103, "model_keeps_the_order": true, "magnon_bandwidth_meV": 385, "fastest_magnon_speed_km_per_s": 75, "slowest_magnon_speed_km_per_s": 44, "mean_spins_with_what_they_induce_μB": {"Cr": 0.88}, "chief_couplings": [{"pair": "Cr–Cr", "distance_Å": 2.94, "neighbours": 2, "spins": "opposed", "J_meV": -11.0}, {"pair": "Cr–Cr", "distance_Å": 4.48, "neighbours": 4, "spins": "opposed", "J_meV": -4.8}, {"pair": "Cr–Cr", "distance_Å": 4.75, "neighbours": 2, "spins": "parallel", "J_meV": 29.1}, {"pair": "Cr–Cr", "distance_Å": 4.75, "neighbours": 2, "spins": "parallel", "J_meV": 0.3}, {"pair": "Cr–Cr", "distance_Å": 4.85, "neighbours": 2, "spins": "parallel", "J_meV": 2.3}, {"pair": "Cr–Cr", "distance_Å": 5.61, "neighbours": 2, "spins": "opposed", "J_meV": -2.6}, {"pair": "Cr–Cr", "distance_Å": 6.79, "neighbours": 4, "spins": "parallel", "J_meV": -1.1}, {"pair": "Cr–Cr", "distance_Å": 6.79, "neighbours": 4, "spins": "parallel", "J_meV": 0.4}, {"pair": "Cr–Cr", "distance_Å": 9.5, "neighbours": 2, "spins": "parallel", "J_meV": 3.5}, {"pair": "Cr–Cr", "distance_Å": 9.5, "neighbours": 2, "spins": "parallel", "J_meV": 0.0}]}, "ground_state": {"method": "r²SCAN", "program": "dft", "energy_above_hull_meV_per_atom": 64, "magnetic_order": "antiferromagnetic"}, "notes_on_the_results": {"notes": ["In this calculation it is a metal. The moment on Mo2 (0.22 μB) counts as induced, and not as a spin. Induced moments are by Hirshfeld's partitioning.", "All of one atom's couplings add up to: Cr +105 meV. In such a sum each counts as positive where it favours this order. The model fades them out between 12 and 24 Å, and each sum is of the faded ones, though the chief couplings are given whole. In the model, parallel spins lie 39 meV per spin above this order, with the structure held.", "In the model this order is stable against every small turn, so no spiral, canting or other order lies lower.", "Moments this small change their size as they turn, which the model leaves out, so the temperatures may be wrong by a factor of two or more.", "The magnons are from linear spin-wave theory without anisotropy. The higher magnons would be broadened by the electrons' spin flips. The model holds these small moments at a fixed size, so its magnons may be far off.", "The response is on a k-mesh of 864 points, with a smearing of 0.1 eV.", "A metal's distant couplings converge slowly. In our test on 142 metals of up to 16 atoms, by the force theorem, a k-mesh 1.5 times as fine, with the couplings faded out by 36 Å, changed the mean-field temperature by a median 1%. It changed those stiffnesses and magnon speeds that we would give as values by a median 3%, and one in ten by over 14%, and it reversed the order's stability against small turns in 9 of the metals."]}, "run_times": {"this_property": ["r²SCAN single point (8 atoms, 128 k-points, spin-polarised, light settings): 14 s on 4 vCPUs (AMD EPYC).", "r²SCAN single point with exchange couplings (8 atoms, 864 k-points, spin-polarised): 15 min on 16 vCPUs (Intel Xeon).", "UppASD, classical Heisenberg Monte Carlo temperature scan with the model's ground state and spin waves (2 spins and 1,040 couplings per cell, supercells of some thousands of spins): 4.6 min on 4 vCPUs (AMD EPYC).", "Together these used 4.4 vCPU-hours."]}}